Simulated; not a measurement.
{"formula": "Sr3Au2Ga9", "space_group": "Immm", "property": "orbital make-up of the electronic states", "method": {"name": "r²SCAN, with Löwdin's projections of the states", "program": "our DFT code", "known_error": "In our tests on 61 crystals, our DFT code and VASP agreed within 0.05 eV on a centre and 1 point on a share nine times in ten, but another choice of orbitals often changes a share by 10 to 60% of itself, and typically moves a centre by 0.1 eV, or by 0.3 for an early metal's d and 0.7 for a metal's p."}, "notes": ["Our DFT code projects the states on free atoms' orbitals, made orthogonal by Löwdin's method, and our own script averages over energy, so counts and shares are approximate.", "A shell's centre is the mean energy of the middle 80% of its filled states, over all its element's atoms, and its marks are the means around their 10% and 90% points. Its count includes its share of the bonds, so a formally empty shell has one too.", "Energies are from the Fermi level, and states are counted down to −12 eV, or −17 for Ga 4s and Ga 4p. A shell may have gaps between its marks, so its centre is a mean and needn't be a level. Weight in a distant band can pull a mark far out, and the centre too.", "Densities of states are of both spins, and are converged to about 5%, except beside narrow peaks and in dips. Those at the Fermi level are averaged over about 0.1 eV, so beside a steep edge they take in its tail.", "The rest of the states lies in shells that aren't named, such as most elements' outer s, or in no orbital, as between the atoms. Most metals' empty p shells aren't projected on, so their neighbours' counts and shares take in part of that weight.", "The empty d shell of Sr is projected on for the shares, and not for the counts.", "The d shell of Sr is wide enough to take in part of the neighbours' states, so its weight at the Fermi level can be too high.", "These states are calculated without spin–orbit coupling, which would split Au 5d."], "values": {"filled_shells": {"Au 5d": {"electrons_per_atom": 9.6, "centre_eV": -5.02, "lower_mark_eV": -6.2, "upper_mark_eV": -3.6}, "Ga 4s": {"electrons_per_atom": 1.2, "centre_eV": -6.36, "lower_mark_eV": -9.3, "upper_mark_eV": -2.1}, "Ga 4p": {"electrons_per_atom": 2.3, "centre_eV": -3.09, "lower_mark_eV": -7.6, "upper_mark_eV": -0.6}}, "states_at_the_fermi_level_per_eV_per_atom": 0.3, "mean_states_per_eV_per_atom_in_ranges_from_the_fermi_level": {"−1.5 to 0 eV": 0.4, "−0.3 to 0 eV": 0.33, "0 to 0.3 eV": 0.3, "0 to 1.5 eV": 0.31}, "shares_at_the_fermi_level_percent": {"Ga 4p": 49, "Sr 4d": 24, "Ga 4s": 15, "Au 5d": 4, "the rest": 8}, "states_at_the_fermi_level_per_eV_per_atom_of_its_element": {"Sr 4d": 0.34, "Au 5d": 0.088, "Ga 4s": 0.069, "Ga 4p": 0.23}}, "structure": {"cell": {"a": 4.433, "b": 10.042, "c": 13.071}, "sites": [["Sr", "2a", 0, 0, 0], ["Sr", "4i", 0, 0, 0.3135], ["Au", "4h", 0, 0.2203, 0.5], ["Ga", "2d", 0.5, 0, 0.5], ["Ga", "8l", 0, 0.2749, 0.1402], ["Ga", "8l", 0, 0.3693, 0.3339]], "relaxed_in": "r²SCAN", "starting_structure": "a calculated one from the Alexandria database"}, "ground_state": {"method": "r²SCAN", "program": "our DFT code", "energy_above_hull_meV_per_atom": 92, "magnetic_order": "none"}, "notes_on_the_results": {"notes": ["Within 1.5 eV of the Fermi level the density of states, per eV and atom and averaged over about 0.1 eV, is highest (0.50) at −1.35 eV. Within 1.5 eV of the Fermi level it is lowest (0.26) at +1.30 eV."]}, "run_times": {"this_property": ["Our DFT code, r²SCAN single point with density of states, 2 runs (14 atoms, 9×9×9 k-mesh, 16×16×16 k-mesh for the density of states): 2.9 to 3.7 min each on 16 vCPUs (Intel Xeon).", "Of these, the runs added for the analysis of the shells (methods run: r²SCAN) used 59 vCPU-minutes.", "Of these, the runs added for the analysis of the Fermi level (methods run: r²SCAN) used 47 vCPU-minutes.", "A calculation may also rest on runs that weren't added for it."]}}